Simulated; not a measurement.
{"formula": "Ag2In", "space_group": "I4/mmm", "property": "Bader charges", "method": {"name": "r²SCAN, with Bader's analysis of the density", "program": "our DFT code", "known_error": "In our tests on over 100 crystals, our DFT code's and VASP's mean charges of an element differed by 0.01 e in the median, and by about 0.3 e at most, in perchlorates, where our DFT code's match a calculation with all the electrons."}, "notes": ["A Bader charge is not an oxidation state: in a salt it's usually smaller, and in an alloy it also counts how the atoms share the space.", "Our own script averages the atoms' charges, and gives any maximum of the density on a bond between two like atoms of a non-metal or metalloid to those atoms.", "Electrons between the atoms, as in an electride, count as an atom's unless the density has a maximum there."], "caution": "The crystal's structure or ground state is in some doubt; see the notes after the results.", "values": {"mean_charges_e": {"Ag": -0.18, "In": 0.36}, "mean_basin_volumes_Å3": {"Ag": 18.9, "In": 19.4}}, "structure": {"cell": {"a": 3.527, "c": 9.196}, "sites": [["Ag", "4e", 0, 0, 0.3286], ["In", "2a", 0, 0, 0]], "relaxed_in": "r²SCAN", "starting_structure": "a calculated one from the Alexandria database"}, "ground_state": {"method": "r²SCAN", "program": "our DFT code", "energy_above_hull_meV_per_atom": 29, "magnetic_order": "none"}, "notes_on_the_results": {"notes": ["The remaining notes are on the crystal's structure and ground state.", "Another structure of this formula, one built by analogy with a form of Ag₂Al, in space group Cmcm, lies 21 meV per atom below the crystal."]}, "run_times": {"this_property": ["Our DFT code, r²SCAN single point with Bader charges (3 atoms, 4,000 k-points): 13 s on 4 vCPUs (Intel Xeon)."]}}